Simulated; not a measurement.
{"formula": "TlH2PO4", "space_group": "P2_1/c", "property": "band gap", "method": {"name": "HSE06, without phonons or spin–orbit coupling, but for the values that name the coupling", "program": "dft", "known_error": "In our tests on 56 compounds of Tl, Pb or Bi, HSE06 without spin–orbit coupling missed the measured gap by 0.5 eV on average, and was usually too wide."}, "notes": ["HSE06's band edges were sought on its k-mesh, at points where the ground state's bands lie at or near their edges, and where its own levels pointed to a narrower gap. So a place that symmetry doesn't fix is usually taken from those bands, and is only rough.", "The change that spin–orbit coupling makes to the gap is from HSE06 made self-consistent with it.", "In our tests on 16 gaps under 4 eV, HSE06 with the coupling was 0.2 eV narrower than measured on average, and it can be 1 eV narrower in an ionic crystal.", "Coordinates of k are in the reciprocal axes of the conventional cell."], "caution": "The crystal's structure or ground state is in some doubt; see the notes after the results.", "structure": {"cell": {"a": 6.49, "b": 4.51, "c": 14.058, "beta": 92.95}, "sites": [["Tl", "4e", 0.231, 0.0166, 0.3712], ["H", "2a", 0, 0, 0], ["H", "2b", 0.5, 0, 0], ["H", "4e", 0.2634, 0.5264, 0.1827], ["P", "4e", 0.2642, 0.5155, 0.6207], ["O", "4e", 0.1182, 0.6589, 0.5438], ["O", "4e", 0.162, 0.2275, 0.1761], ["O", "4e", 0.3341, 0.7287, 0.192], ["O", "4e", 0.4599, 0.102, 0.0755]], "relaxed_in": "r²SCAN", "starting_structure": "a calculated one from the Materials Project"}, "values": {"band_gap_eV": 5.52, "gap_type": "indirect", "valence_top_at": "near k = (0, 0.4, 0)", "conduction_bottom_at": "zone-boundary point k = (0, 0.5, 0)", "least_direct_gap_eV": 5.56, "least_direct_gap_at": "near k = (0, 0.48, 0)", "band_gap_with_spin_orbit_eV": 5.28, "least_direct_gap_with_spin_orbit_eV": 5.32}, "ground_state": {"method": "r²SCAN", "program": "dft", "energy_above_hull_meV_per_atom": 6, "band_gap_eV": 4.72, "band_gap_with_spin_orbit_eV": 4.46, "magnetic_order": "none"}, "notes_on_the_results": {"notes": ["At their nearest, the two edges' k-points lie 0.14 Å⁻¹ apart.", "The remaining notes are on the crystal's structure and ground state.", "The crystal lies 6 meV per atom above another structure of this formula, a measured one (COD 2103432) in space group P-1."]}, "run_times": {"this_property": ["HSE06 single point with band energies, 2 runs (32 atoms, 12 k-points): 25 s (bands at 3 k-points) and 33 s (bands at 8 k-points) on 16 vCPUs (AMD EPYC).", "HSE06+SOC single point with band energies (32 atoms, 12 k-points, bands at 3 k-points): 1.8 min on 32 vCPUs (AMD EPYC).", "Together these used 73 vCPU-minutes."]}}